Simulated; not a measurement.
{"formula": "Y2Ni3Sn5", "space_group": "Cmc2_1", "property": "plasma frequency and Fermi velocity", "method": {"name": "r²SCAN", "program": "The DFT code and BoltzTraP2 26.3.1", "known_error": "In our tests on 28 metals, its plasma frequencies missed the measured ones by 13% in the median and were mostly too high, most of all in the magnets Fe and FeSn, at 1.7 and 2.6 times the measured."}, "notes": ["BoltzTraP2 interpolated the bands from 1725 irreducible k-points. The sums over the Fermi surface are at 300 K, without spin–orbit coupling. The plasma frequency is Drude's, unscreened. All electrons are taken to have one mean free path λ, which isn't calculated. Correlations that make electrons heavier are left out."], "caution": "The crystal's structure or ground state is in some doubt; see the notes after the results.", "values": {"plasma_frequency_eV": 2.19, "rms_fermi_velocity_1e5_m_per_s": 3.05, "resistivity_times_mean_free_path_1e-16_ohm_m2": 36.4, "lowest_plasma_frequency_eV": 1.69, "highest_plasma_frequency_eV": 2.49, "resistivity_times_mean_free_path_along_best_axis_1e-16_ohm_m2": 30.5, "resistivity_times_mean_free_path_along_worst_axis_1e-16_ohm_m2": 55.3}, "structure": {"cell": {"a": 4.322, "b": 25.907, "c": 7.15}, "sites": [["Y", "4a", 0, 0.0258, 0], ["Y", "4a", 0, 0.328, 0.0058], ["Ni", "4a", 0, 0.1055, 0.7432], ["Ni", "4a", 0, 0.2783, 0.5295], ["Ni", "4a", 0, 0.4502, 0.7778], ["Sn", "4a", 0, 0.0928, 0.3763], ["Sn", "4a", 0, 0.2021, 0.8111], ["Sn", "4a", 0, 0.2143, 0.232], ["Sn", "4a", 0, 0.3799, 0.499], ["Sn", "4a", 0, 0.452, 0.1633]], "relaxed_in": "r²SCAN", "starting_structure": "a calculated one from the Alexandria database"}, "ground_state": {"method": "r²SCAN", "program": "dft", "energy_above_hull_meV_per_atom": 41, "magnetic_order": "none"}, "notes_on_the_results": {"notes": ["The plasma frequency is 2.49 eV along a, 2.29 along c and 1.69 along b, with a root mean square of 2.19. On their own k-mesh, these sums have 0.39 states per eV and atom at the Fermi level.", "The resistivity times λ is 30.5 × 10⁻¹⁶ Ω m² along c, 31.7 along a and 55.3 along b, with a harmonic mean of 36.4.", "The remaining notes are on the crystal's structure and ground state.", "Learned potentials relaxed some other structures of this formula and put them higher, and DFT didn't calculate them, so one may still be lower."]}, "run_times": {"this_property": ["r²SCAN single point with band energies, 11 runs (20 atoms, 120 k-points): from 20 s (bands at 62 k-points) to 9.8 min (bands at 575 k-points) on 16 vCPUs, summing to 31 min.", "BoltzTraP2, band interpolation and Boltzmann transport, 5 runs (20 atoms, 9 bands): from 2 s (62 irreducible k-points) to 16 s (1,725 irreducible k-points) on 4 vCPUs (AMD EPYC), summing to 28 s.", "Together these used 8.2 vCPU-hours."]}}